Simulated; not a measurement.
{"formula": "CaTcO4", "space_group": "I4_1/a", "property": "effective masses", "method": {"name": "r²SCAN without spin–orbit coupling or phonons, as the bare bands' conductivity masses, averaged over each edge's carriers at 300 K", "program": "The DFT code and BoltzTraP2 26.3.1"}, "notes": ["A carrier's mass is the harmonic mean over directions.", "The distance to the next band is the least at one k-point, among the states within 0.1 eV of the edge.", "The moments are held in their order, which a real crystal may have lost at 300 K. Another order, even of nearly the same energy, can halve or double a heavy mass.", "Values are capped at 50 mₑ. A heavier mass is only rough, and the interpolation's noise can make it far too light.", "Coordinates of k are in the reciprocal axes of the conventional cell.", "The remaining notes are on the crystal's structure and ground state.", "r²SCAN can choose the wrong magnetic order, or give one to a crystal that really has none."], "caution": "Some of these results are doubtful; see the notes after them.", "values": {"electron_mass_mₑ": 3.5, "electron_masses_by_direction_mₑ": {"in the ab plane": 2.4, "along c": 48}, "electron_density_of_states_mass_mₑ": 5.1, "effective_density_of_conduction_states_at_300_K_per_cm3": 2.9e+20, "conduction_bottom_at": "zone-boundary point k = (0, 0, 1)", "distance_to_the_next_conduction_band_of_its_spin_eV": 0.4, "hole_mass_mₑ": 8.6, "hole_masses_by_direction_mₑ": {"in the ab plane": 5.8, "along c": "over 50"}, "hole_density_of_states_mass_mₑ": 17, "effective_density_of_valence_states_at_300_K_per_cm3": 1.8e+21, "valence_top_at": "near k = (0.06, 0.49, 0)", "distance_to_the_next_valence_band_of_its_spin_eV": 2.55}, "structure": {"origin_choice": 2, "cell": {"a": 5.207, "c": 11.466}, "sites": [["Ca", "4a", 0, 0.25, 0.125], ["Tc", "4b", 0, 0.25, 0.625], ["O", "16f", 0.1525, -0.0007, 0.2959]], "relaxed_in": "r²SCAN", "starting_structure": "a calculated one from the Open Quantum Materials Database"}, "ground_state": {"method": "r²SCAN", "program": "dft", "energy_above_hull_meV_per_atom": 0, "magnetic_order": "antiferromagnetic"}, "notes_on_the_results": {"notes": ["Holes, whose edge lies at a point near k = (0.06, 0.49, 0): 5.82 mₑ in the ab plane and 250 along c, with a harmonic mean of 8.63. Their density-of-states mass, with all bands and valleys, is 17.4 mₑ. At the edge's own wavevector, the next band of its spin lies 2.79 eV lower. Among the states within 0.1 eV of the edge, that vertical distance falls to about 2.55 eV.", "The gap of these bands, 0.38 eV, is well under HSE06's, 1.76, but HSE06 can overstate the gaps of such compounds, so either may be the nearer.", "The real crystal may be a metal, without these band edges.", "The remaining notes are on the crystal's structure and ground state.", "Without a U, the gap in r²SCAN of a compound with moments on an open d shell can be several times too narrow."], "on_the_method": {"known_error": "We have no test on magnets or on bands as narrow as its electrons' and holes', whose masses depend strongly on the functional, and whose real carriers often hop as small polarons."}}, "run_times": {"this_property": ["r²SCAN single point with band energies, 4 runs (12 atoms, 245 k-points, spin-polarised): from 18 s (bands at 67 k-points) to 60 s (bands at 320 k-points) on 16 vCPUs (Intel Xeon), summing to 3.0 min.", "r²SCAN single point with band energies (12 atoms, 245 k-points, bands at 1 k-point, spin-polarised): 32 s on 4 vCPUs (Intel Xeon).", "BoltzTraP2, band interpolation and Boltzmann transport (12 atoms, 6 bands, 320 irreducible k-points): 4 s on 4 vCPUs (AMD EPYC).", "Together these used 51 vCPU-minutes."]}}